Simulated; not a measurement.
{"formula": "BaY(PO4)2", "space_group": "C2/m", "property": "Bader charges", "method": {"name": "r²SCAN, with Bader's analysis of the density", "program": "our DFT code", "known_error": "In our tests on over 100 crystals, our DFT code's and VASP's mean charges of an element differed by 0.01 e in the median, and by about 0.3 e at most, in perchlorates, where our DFT code's match a calculation with all the electrons."}, "notes": ["Sites are numbered by element in the order of the structure's list, and are given only where an element's atoms differ by 0.05 e or more.", "A Bader charge is not an oxidation state: in a salt it's usually smaller, and in an alloy it also counts how the atoms share the space.", "Our own script averages the atoms' charges, and gives any maximum of the density on a bond between two like atoms of a non-metal or metalloid to those atoms.", "The remaining notes are on the crystal's structure and ground state.", "Where the moments lie on non-metals, the gap in r²SCAN can be far narrower than a hybrid functional's.", "r²SCAN can choose the wrong magnetic order, or give one to a crystal that really has none."], "caution": "The crystal's structure or ground state is in some doubt; see the notes after the results.", "structure": {"cell": {"a": 9.382, "b": 5.444, "c": 7.504, "beta": 95.67}, "sites": [["Ba", "2a", 0, 0, 0], ["Y", "2c", 0, 0, 0.5], ["P", "4i", 0.3462, 0, 0.7564], ["O", "4i", 0.183, 0, 0.7182], ["O", "4i", 0.3731, 0, 0.9666], ["O", "8j", 0.0887, 0.2679, 0.3155]], "relaxed_in": "r²SCAN", "starting_structure": "a calculated one from the Alexandria database"}, "values": {"mean_charges_e": {"Ba": 1.7, "Y": 2.37, "P": 3.88, "O": -1.48}, "charges_of_unlike_sites_e": {"O1": -1.53, "O2": -1.26, "O3": -1.57}, "mean_basin_volumes_Å3": {"Ba": 24.5, "Y": 12.7, "P": 2.8, "O": 17.5}}, "ground_state": {"method": "r²SCAN", "program": "our DFT code", "energy_above_hull_meV_per_atom": 127, "magnetic_order": "ferromagnetic", "kind_of_order_is_decided_in_this_method": false}, "notes_on_the_results": {"notes": ["The basins leave out 4% of the cell, where the density is under 0.001 electrons per bohr³.", "The remaining notes are on the crystal's structure and ground state.", "The crystal's relaxation began in space group P-3m1 with 12 atoms in the primitive cell, and didn't keep that symmetry.", "The magnetic order is undecided, since the lowest states are too close to rank with confidence.", "The gap depends on the order: in r²SCAN and on the same k-points, another state, with opposed spins and no net moment, has a gap that is 0.16 eV wider."]}, "run_times": {"this_property": ["Our DFT code, r²SCAN single point with Bader charges (24 atoms, 288 k-points, spin-polarised): 73 s on 16 vCPUs (AMD EPYC)."]}}